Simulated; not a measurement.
{"step": "Ge–Ge + H₂O → Ge–OH + H–Ge", "site": "a vacancy of O", "place": "5.1 Å into the amorphous GeO₂ from interface 2, Ge(001) under GeO₂", "stack": "GeO₂ on Ge(001)", "series": ["the reactions of one O vacancy (at O186, a vacancy of O) in a stack of GeO₂ on Ge(001), by the reagent", "the step Ge–Ge + H₂O → Ge–OH + H–Ge, at the O vacancy of amorphous GeO₂ in a stack of GeO₂ on Ge(001), by its depth at interface 1, Ge(001) under GeO₂"], "model": "The clean cell has 193 atoms and is 11.4 × 11.4 Å in the plane. It repeats 18 Å of Ge and 11 Å of amorphous GeO₂, with no vacuum. In the plane the Ge has r²SCAN's lattice constant (a = 5.677 Å). The film is one small, fully bonded network of about 3.6 g/cm³, which stands in for the glass. The channel's atoms with one, two and three bonds to O number 4, 4 and 0 at interface 1, and 1, 4 and 3 at interface 2. The cell is one of 48 networks that were annealed by switching bonds under a model of springs, with six H atoms on chosen sorts of site. The learned potential PET-MAD relaxed the lowest, and r²SCAN chose among eight for a low energy, a clean gap, a small field in the channel and a usual density. The cell was aged until 47 anneals and pushes with PET-MAD proposed nothing that r²SCAN put 0.01 eV lower. r²SCAN then relaxed its atoms and its period. A real interface has many local structures, and this is only one.", "method": "Plane-wave PAW DFT in our DFT code, with waves that fade out about a cutoff of 510 eV and end at 561, the one k-point (¼, ¼, ¼) and 0.01 eV of Gaussian smearing. A model of springs sketched routes for this step, with its possible partners and the sides from which they meet. A learned potential followed those, and proposed 4 routes. The meta-GGA r²SCAN took a single point at each one's top, and relaxed the ends of each, with all atoms free in a fixed lattice. It ran a climbing-image nudged elastic band of five inner images on 3 of them, and the one with about the lowest top is given, with a preference for the named bonds and for low ends. The screened hybrid HSE06 then relaxed that route's ends and band again. The values in the double range-separated hybrid HISS are single points on HSE06's structures. The values in r²SCAN+rVV10 and the GGA RPBE are single points on r²SCAN's structures. The periodic images of each stage's fitted dipole are removed by this study's own model of layered dielectrics. Every functional's start, top and end were solved with a search for lower electronic states. This is one step at one site of one model, and another mechanism can be lower. The energies have no vibrations, tunnelling or temperature.", "known_errors": "Against 10 measured activation energies of H₂'s reaction with dangling bonds and of the H's loss, with zero-point terms, HSE06 was 0.35 eV off on average (16% of their size). That missed our marks, but beat predicting no change between like cases. The others' mean misses were: HISS 0.36 eV (17%), r²SCAN 0.39 eV (18%). At the Si and Ge of a channel, its barriers counted from H₂ in the gas were on average 0.33 eV too low (21%), and its energies to free an H atom 0.48 eV too high (18%). Some of the measured barriers count from H₂ dissolved in the oxide, which could move that first error by 0.1 eV (6%) either way. Those are all in Si, SiGe, SiC or SiO₂, and no other material's, passivant's or step's energy was checked. In 162 cases drawn at random, a wider search from another seed found a top over 0.1 eV lower in r²SCAN for 11, by up to 1.05 eV (65% of its barrier). In 124 cases, VASP's r²SCAN barrier on the same structures differed by 0.01 eV on average (0.9%). A site alone was relaxed once from the clean stack's structure, with no search for lower forms. ", "notes": ["In HSE06 and r²SCAN an atom over 5 Å away moves by over 0.4 Å between the ends, so the energies may include a change in the stack itself.", "In r²SCAN the top is that of the reactants' approach, and O194–H196 breaks between later images, so no rates are given."], "conventions": "The reaction energy is the end's less the start's. Each is this route's own local minimum, with the reactants or the products side by side, and their lowest form can lie well under it. Atoms keep their numbers in the clean stack, but for added ones and the site's own H, which follow those, and z runs across the layers. Each near atom is given in one periodic image, so a bond may cross the cell's edge. An IAO charge is an atom's charge in our DFT code's intrinsic atomic orbitals.", "bonds_in_HSE06": {"broken": ["Ge124–Ge125", "O194–H196"], "formed": ["Ge124–O194", "Ge125–H196"]}, "barrier_eV": {"HSE06": 0.56, "HISS": 0.72, "r²SCAN": 0.6, "r²SCAN+rVV10": 0.6, "RPBE": 0.42}, "reverse_barrier_eV": {"HSE06": 1.27, "HISS": 1.69, "r²SCAN": 1.21, "r²SCAN+rVV10": 1.18, "RPBE": 0.74}, "reaction_energy_eV": {"HSE06": -0.71, "HISS": -0.97, "r²SCAN": -0.62, "r²SCAN+rVV10": -0.58, "RPBE": -0.32}, "eV over the neutral site alone and H₂O in the gas": {"start": {"HSE06": -0.29, "HISS": -0.37, "r²SCAN": -0.55, "r²SCAN+rVV10": -0.77, "RPBE": 0.11}, "top": {"HSE06": 0.27, "HISS": 0.35, "r²SCAN": 0.05, "r²SCAN+rVV10": -0.17, "RPBE": 0.53}, "end": {"HSE06": -1.0, "HISS": -1.34, "r²SCAN": -1.17, "r²SCAN+rVV10": -1.35, "RPBE": -0.21}}, "agreement_of_the_functionals": {"spread_of_the_barrier": "0.30 eV, or 54% of HSE06's barrier", "all_give_the_reaction_energy_one_sign": true}, "paths": {"HSE06": {"distance_along_it_angstrom": [0.0, 1.35, 2.79, 4.35, 6.06, 8.2, 9.81], "uncorrected_energy_eV": [0.0, 0.15, 0.56, 0.36, 0.26, 0.2, -0.71], "lengths_angstrom": {"Ge124–Ge125": [2.5, 2.5, 2.73, 3.31, 3.39, 3.62, 3.66], "Ge124–O194": [3.04, 2.58, 2.12, 2.04, 1.95, 1.85, 1.74], "Ge125–H196": [3.97, 3.33, 3.26, 3.49, 2.74, 1.94, 1.48], "O194–H196": [0.96, 0.97, 0.98, 0.98, 0.97, 1.05, 2.44]}}, "r²SCAN": {"distance_along_it_angstrom": [0.0, 0.8, 2.8, 4.16, 5.71, 7.0, 8.36], "uncorrected_energy_eV": [0.0, 0.05, 0.6, 0.34, 0.34, 0.19, -0.62], "lengths_angstrom": {"Ge124–Ge125": [2.51, 2.51, 2.8, 3.28, 3.5, 3.53, 3.66], "Ge124–O194": [3.04, 2.84, 2.18, 2.02, 1.9, 1.8, 1.74], "Ge125–H196": [3.98, 3.73, 3.17, 3.02, 2.33, 1.66, 1.48], "O194–H196": [0.97, 0.97, 0.97, 0.97, 0.98, 1.36, 2.45]}}}, "hydrogen's_vibrations_in_r²SCAN": {"moving_atoms_with_all_others_held": ["H196"], "harmonic_modes_per_cm": {"start": [470, 1150, 3625], "top": [557, 1066, 3554], "end": [632, 728, 2383]}, "note": "The top's unstable mode needs atoms that are held here, so it isn't among these, and the top's zero-point term keeps a mode too many.", "zero_point_energy_to_add_eV": {"barrier": {"H": -0.004, "D": -0.003}, "reverse_barrier": {"H": 0.089, "D": 0.063}, "reaction_energy": {"H": -0.093, "D": -0.066}}}, "rates": {"about": "Estimates as (kT/h) exp(−barrier/kT), with any zero-point term above, and with no entropy or tunnelling. They are for atoms that already lie as at that end, so the supply of a reactant isn't in them. A barrier under 0.15 eV has none, nor has a path with no top between its ends, or an end that is held or that lies over a dip. The isotope ratio is from the harmonic partition functions of the modes above. An error of 0.1 eV is a factor of 18 at 125 °C, and of 6 at 400 °C.", "forward at 125 °C": {"log10_per_second": {"HSE06": 5.9, "HISS": 3.9}, "spread_in_decades": 2.0, "rate_over_that_with_D_for_every_moving_H": 1.1}, "forward at 400 °C": {"log10_per_second": {"HSE06": 9.0, "HISS": 7.8}, "spread_in_decades": 1.2, "rate_over_that_with_D_for_every_moving_H": 1.0}, "reverse at 125 °C": {"log10_per_second": {"HSE06": -4.3, "HISS": -9.6}, "spread_in_decades": 5.3, "rate_over_that_with_D_for_every_moving_H": 0.5}, "reverse at 400 °C": {"log10_per_second": {"HSE06": 3.0, "HISS": -0.2}, "spread_in_decades": 3.2, "rate_over_that_with_D_for_every_moving_H": 0.7}}, "electrons_in_HSE06": {"gap of Ge, eV": 0.67, "start": {"iao_charges": {"O194": -0.78, "H195": 0.4, "H196": 0.41, "Ge124": 1.27, "Ge125": 1.25}}, "top": {"iao_charges": {"O194": -0.68, "H195": 0.4, "H196": 0.4, "Ge124": 1.47, "Ge125": 0.99}, "localised orbitals over the valence edge of Ge": [{"eV": -1.16, "spin": "both", "filling": 1.0, "largest_shares": {"Ge125": 0.32, "O136": 0.12, "O132": 0.07, "O193": 0.07}}]}, "end": {"iao_charges": {"O194": -0.81, "H195": 0.39, "H196": -0.06, "Ge124": 1.67, "Ge125": 1.38}}}, "ends_in_HSE06": {"start": [{"atom": "O194", "bonds_angstrom": {"H195": 0.959, "H196": 0.964}, "bond_angles_degrees": [105.1]}, {"atom": "H195", "bonds_angstrom": {"O194": 0.959}}, {"atom": "H196", "bonds_angstrom": {"O194": 0.964}}, {"atom": "Ge124", "bonds_angstrom": {"O172": 1.758, "O151": 1.761, "O175": 1.774, "Ge125": 2.503}, "bond_angles_degrees": [91.2, 100.7, 101.0, 105.8, 112.1, 140.1]}, {"atom": "Ge125", "bonds_angstrom": {"O132": 1.772, "O193": 1.786, "O136": 1.808, "Ge124": 2.503}, "bond_angles_degrees": [76.2, 96.0, 102.5, 105.1, 114.4, 148.0]}], "end": [{"atom": "O194", "bonds_angstrom": {"H195": 0.971, "Ge124": 1.739}, "bond_angles_degrees": [113.7]}, {"atom": "H195", "bonds_angstrom": {"O194": 0.971}}, {"atom": "H196", "bonds_angstrom": {"Ge125": 1.483}}, {"atom": "Ge124", "bonds_angstrom": {"O175": 1.726, "O194": 1.739, "O151": 1.741, "O172": 1.752}, "bond_angles_degrees": [103.5, 108.2, 108.6, 109.2, 109.3, 117.6]}, {"atom": "Ge125", "bonds_angstrom": {"H196": 1.483, "O132": 1.77, "O193": 1.788, "O136": 1.813}, "bond_angles_degrees": [99.5, 103.5, 103.6, 107.0, 120.8, 124.0]}]}, "near_atoms_in_HSE06_angstrom": {"start": {"H196": [0.9, 0.35, -0.93], "O194": [-0.06, 0.35, -0.99], "H195": [-0.25, 0.69, -1.87], "O142": [0.61, 0.51, 1.68], "Ge124": [-2.76, -0.54, 0.08], "Ge108": [-0.78, 1.55, 1.54], "O132": [-1.35, -1.58, 2.13], "O151": [-2.28, 0.89, 0.98], "O152": [2.66, 1.44, 0.18], "Ge103": [2.21, 1.22, 1.88], "O139": [-1.78, 2.38, -1.91], "Ge125": [-1.35, -2.53, 0.63], "O157": [-0.39, 3.0, 0.66], "O146": [2.36, -0.11, -2.59], "O172": [-3.58, 0.19, -1.29], "Ge113": [-0.28, -1.84, 3.46], "Ge112": [-0.77, 3.43, -0.96], "O191": [1.35, -2.23, 2.93], "O185": [0.62, -2.51, -2.71], "O193": [0.25, -3.31, 0.58], "Ge110": [1.8, -3.11, 1.47], "O133": [0.69, 3.41, -1.92], "O183": [-1.76, -1.15, -3.5], "Ge118": [-3.34, 1.65, -2.2], "Ge122": [1.86, -1.55, -3.46], "O175": [-4.14, -1.22, 0.96], "Ge121": [-0.98, -2.71, -3.42], "O167": [-1.78, -3.7, -2.21], "O136": [-2.73, -3.67, 0.89], "O134": [-3.37, 1.17, -3.86], "O173": [-0.97, -3.25, 4.21], "Ge109": [-4.22, -2.89, 1.46], "O155": [-1.41, 5.06, -0.85], "Ge97": [-2.64, -0.18, -4.72], "Ge119": [-1.83, -5.45, -2.32]}, "top, those over 0.1 Å from the start": {"H196": [0.0, 0.0, 0.0], "O194": [-0.71, -0.18, -0.66], "H195": [-0.8, 0.62, -1.22], "O142": [0.55, 0.73, 1.52], "Ge124": [-2.55, -0.49, 0.34], "Ge108": [-0.83, 1.81, 1.71], "O132": [-1.29, -1.62, 1.68], "O151": [-2.29, 0.97, 1.3], "O152": [2.8, 1.4, 0.21], "O139": [-1.65, 2.17, -1.66], "Ge125": [-1.36, -2.95, 0.3], "O157": [-0.48, 3.21, 0.75], "O172": [-3.45, 0.16, -1.06], "Ge113": [-0.39, -1.85, 3.17], "O191": [1.27, -2.23, 2.76], "O193": [0.27, -3.73, 0.64], "Ge110": [1.78, -3.26, 1.42], "Ge118": [-3.26, 1.56, -2.05], "O175": [-3.94, -1.31, 1.05], "O167": [-1.83, -3.78, -2.4], "O136": [-2.78, -3.95, 1.03], "O134": [-3.31, 1.11, -3.72], "O173": [-1.06, -3.25, 3.98], "Ge109": [-4.15, -2.98, 1.53], "O155": [-1.51, 5.08, -0.98], "Ge119": [-1.9, -5.51, -2.5]}, "end, those over 0.1 Å from the start": {"H196": [-0.93, -3.16, -0.78], "O194": [-1.68, -0.84, -0.8], "H195": [-1.86, -0.83, -1.75], "O142": [0.55, 0.63, 1.62], "Ge124": [-2.98, -0.22, 0.17], "Ge108": [-0.83, 1.69, 1.65], "O132": [-1.09, -1.82, 1.71], "O151": [-2.34, 0.9, 1.34], "O152": [2.63, 1.56, 0.22], "O139": [-1.99, 2.36, -1.75], "Ge125": [-1.02, -3.27, 0.69], "O157": [-0.57, 3.11, 0.68], "O146": [2.26, -0.12, -2.56], "O172": [-4.09, 0.64, -0.88], "Ge113": [-0.26, -1.9, 3.24], "Ge112": [-0.95, 3.51, -0.96], "O191": [1.46, -2.2, 2.99], "O193": [0.53, -4.03, 1.15], "Ge110": [2.02, -3.3, 1.73], "O133": [0.5, 3.42, -1.92], "Ge118": [-3.6, 1.78, -2.08], "O175": [-3.99, -1.37, 0.98], "Ge121": [-1.0, -2.71, -3.58], "O167": [-1.98, -3.73, -2.55], "O136": [-2.65, -3.98, 1.07], "O134": [-3.53, 1.07, -3.66], "O173": [-0.95, -3.3, 4.03], "Ge109": [-4.06, -3.02, 1.51], "O155": [-1.55, 5.16, -0.99], "Ge97": [-2.73, -0.11, -4.68], "Ge119": [-2.01, -5.47, -2.52]}}, "other_routes_in_r²SCAN": ["Its top lies 0.01 eV under the given one's.", "Its top lies 0.00 eV over the given one's."], "run_times": ["r²SCAN relaxation in our DFT code (193 atoms): 119 s on 16 vCPUs (AMD EPYC).", "r²SCAN single point with a search for lower states in our DFT code, 5 runs (192 to 195 atoms): 159 to 556 s each on 16 vCPUs (AMD EPYC, Intel Xeon, Intel Xeon 6975P-C).", "sketches of the reaction's routes from a model of springs: 6 s on 2 vCPUs (AMD EPYC).", "searches for saddles and their ends with a learned potential, and not DFT (195 atoms): 94 s on one shared H100.", "r²SCAN single point in our DFT code, 4 runs (195 atoms): 58 to 101 s each on 16 vCPUs (AMD EPYC, Intel Xeon).", "r²SCAN relaxation of a reaction's end in our DFT code, 12 runs (192 to 195 atoms): 105 to 724 s each on 16 vCPUs (AMD EPYC, Intel Xeon).", "r²SCAN elastic band in our DFT code, 3 runs (195 atoms): 1,229 to 2,703 s each on 32 vCPUs (AMD EPYC, Intel Xeon).", "HSE06 relaxation in our DFT code (193 atoms): 317 s on 32 vCPUs (AMD EPYC).", "HSE06 single point with a search for lower states in our DFT code (193 atoms): 48 s on one H200.", "HSE06 relaxation of a reaction's end in our DFT code, 2 runs (195 atoms): 247 to 506 s each on 32 vCPUs (AMD EPYC, AMD EPYC 9755).", "HSE06 elastic band in our DFT code (195 atoms): 164 s on one H100.", "HSE06 single point with a search for lower states in our DFT code, 3 runs (195 atoms): 867 to 2,151 s each on 32 vCPUs (AMD EPYC, Intel Xeon).", "HSE06 relaxation of a reaction's end in our DFT code (192 atoms): 19 s on one H100.", "HSE06 single point with a search for lower states in our DFT code (192 atoms): 43 s on one H100.", "HISS single point with a search for lower states in our DFT code, 3 runs (195 atoms): 859 to 2,133 s each on 32 vCPUs (AMD EPYC, Intel Xeon).", "HISS single point with a search for lower states in our DFT code (193 atoms): 60 s on one H200.", "HISS single point with a search for lower states in our DFT code (192 atoms): 58 s on one H100.", "RPBE single point with a search for lower states in our DFT code, 5 runs (192 to 195 atoms): 142 to 353 s each on 16 vCPUs (AMD EPYC, Intel Xeon).", "r²SCAN+rVV10 single point with a search for lower states in our DFT code, 5 runs (192 to 195 atoms): 149 to 320 s each on 16 vCPUs (AMD EPYC, Intel Xeon).", "r²SCAN displacements of hydrogen in our DFT code, 3 runs (195 atoms): 301 to 453 s each on 16 vCPUs (AMD EPYC 9755, Intel Xeon)."]}